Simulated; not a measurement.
{"kind": "a ferroelectric domain wall's energy and its barrier to moving", "material": "BeO", "phase": "wurtzite (P6₃mc), whose non-polar parent has flat hexagonal layers. That phase is assumed, and needn't be the stable one, nor switch in practice", "condition": "a bulk crystal strained across its polar axis, by −4% in both directions, with c relaxed, as in a film", "wall": "180° wall on (31-40), an IDB* with a kink every 3½ cells, whose step moves those kinks", "method": "Plane-wave PAW DFT at 0 K, with no applied field and no zero-point energy, in our DFT code, whose builds are named with the runs below. The main method is r²SCAN+rVV10, on whose forces the structures were relaxed. The periodic cell has 140 sites and two walls, and is 22 Å long. Its first two vectors are the single domain's, and its third was free, under that domain's own stress, so that the energies are enthalpies. The two domains were joined at a plane and relaxed, from 3 starts. The learned potential PET-MAD then relaxed 15 shaken or shifted copies of one wall, and found no other low form that passed our tests. The step is a climbing elastic band of 7 images, on which one wall moves by 0.62 Å to its next like place, everywhere at once. PET-MAD relaxed 4 starting paths, and DFT 2 of them, with steps that the potential proposed. All that was done again in r²SCAN and PBEsol, each from its own relaxed crystal. The values in LDA and HSE06 are single points on the main method's structures, stretched to each one's own lattice, which tend to agree better than separate relaxations would. Our DFT code's energies are on a 4×2×1 k-mesh through Γ, where the relaxations had it shifted, at a cutoff of 540 eV (510 in HSE06). Its search for lower electronic states was on for each of those points, which were closed shells, without spin. A real wall moves far more easily, by small nuclei and with the help of heat.", "numerical_checks": "In a few early wurtzites and PbTiO₃, VASP's wall energies and barriers on the same structures lay within 3% of these. In 19 walls a search three times as wide changed no energy by over 0.1%, and lowered no barrier by over 3.4 mJ/m² (7%). In short cells of 17 wurtzites and PbTiO₃ the RPA's wall energies lay 3 to 14% over r²SCAN's, and its barriers within 9%. In AgI, CuI and CuBr its energies were 25 to 290% higher, and its barriers up to 41%. In nine fluorites its energies lay within 3%, but for the Pbca wall's, which were about 10 mJ/m² (35 to 71%) lower, and its barriers were up to 54% higher. In longer cells GaN's values moved by under 1%, and the energy and barrier of PbTiO₃'s 90° wall by 1.5 and 11%.", "series": ["The 180° wall on (31-40), an IDB* with a kink every 3½ cells, whose step moves those kinks, in bulk BeO that is strained across its polar axis, changing the biaxial strain"], "lab_check": "No measured barrier or binding energy was found, nor any directly measured wall energy, so those are unchecked. The main method met five of six marks on walls' structure and gap, which were set beforehand. At GaN's (10-10) wall one domain's Ga layers lie 7.5 pm along c from the other's N layers, against a measured 8 ± 1 (7% less), and the wall expands by 4.7 pm, against 0 ± 4, which is the miss (1.7% of the planes' spacing; Labat et al., doi:10.1021/acsnano.5b03857). That plane is lower than (11-20), as is seen. The gap there is unchanged within 0.4%, where luminescence suggests a fall of 0.55% (arXiv:1607.04036). That met its mark only barely, so small changes of a gap shouldn't be trusted. In GaN with 31% Sc, the steps between facing columns are 2% larger for the metals, and 15% smaller for N, than those imaged in a film that its authors modelled at that share (arXiv:2312.08645).", "wall_energy_mJ_per_m2": {"r²SCAN+rVV10": 300.7, "r²SCAN": 280.4, "PBEsol": 296.0, "LDA": 332.2, "HSE06": 272.8}, "barrier_to_one_step_mJ_per_m2": {"r²SCAN+rVV10": 188.4, "r²SCAN": 185.1, "PBEsol": 181.7, "LDA": 199.5, "HSE06": 186.5}, "agreement": "The methods agree on the sign of the wall's energy, and span 18% of the largest value. The methods agree on the sign of the barrier, and span 9% of the largest value.", "frame": "The wall lies in the xy plane, with the domain A above it and B below, and a step moves it upwards, so that B grows. From the non-polar parent, A's cations are shifted against its anions towards +x, and B's towards −x, and at a 90° wall both towards +z as well. A row is a line of atoms along x.", "in_r²SCAN+rVV10": {"single_domain": {"lattice_Å": {"a": 2.58, "c": 4.422}, "tensile_stress_GPa": {"a": -26.8, "c": 0.0}, "change_of_polarisation_as_the_wall_passes_by_Berry_phases_µC_per_cm2": 275.4}, "expansion_across_the_wall_pm": 2, "offset_of_A's_cation_lattice_from_B's_along_x_and_y_pm": [74, 0], "rows_across_the_wall": {"columns": "element, height above the wall (Å), shift along x (Å) from the middle of its three anions in the basal plane and the two along c", "rows": ["Be -5.1 -0.568", "Be -4.9 -0.568", "Be -4.4 -0.568", "Be -4.2 -0.567", "Be -3.8 -0.570", "Be -3.6 -0.566", "Be -3.2 -0.572", "Be -3.0 -0.568", "Be -2.6 -0.571", "Be -2.4 -0.573", "Be -2.0 -0.576", "Be -1.8 -0.576", "Be -1.3 -0.483", "Be -1.1 -0.578", "Be -0.7 -0.484", "Be -0.5 -0.487", "Be -0.1 -0.487", "Be 0.1 0.488", "Be 0.5 0.487", "Be 0.7 0.484", "Be 1.1 0.578", "Be 1.3 0.483", "Be 1.8 0.576", "Be 2.0 0.576", "Be 2.4 0.573", "Be 2.6 0.571", "Be 3.0 0.568", "Be 3.2 0.572", "Be 3.6 0.566", "Be 3.8 0.571", "Be 4.2 0.566", "Be 4.4 0.568", "Be 4.9 0.568", "Be 5.1 0.568", "Be 5.5 0.568"]}, "bonds_and_charges": {"about": "An ion's neighbours are the counter-ions within 1.27 times the mean of its three shortest bonds.", "in_a_domain": {"Be": {"ions_by_number_of_neighbours": {"4": 2}, "shortest_mean_longest_bond_Å": [1.594, 1.606, 1.643], "least_and_most_Bader_charge": [1.75, 1.75]}, "O": {"least_and_most_Bader_charge": [-1.75, -1.75]}}, "within_2.9_Å_of_the_wall": {"Be": {"ions_by_number_of_neighbours": {"4": 18}, "shortest_mean_longest_bond_Å": [1.559, 1.598, 1.653], "least_and_most_Bader_charge": [1.75, 1.75]}, "O": {"least_and_most_Bader_charge": [-1.76, -1.75]}}, "the_same_at_the_top_of_the_step": {"Be": {"ions_by_number_of_neighbours": {"3": 1, "4": 18}, "shortest_mean_longest_bond_Å": [1.527, 1.595, 1.699], "least_and_most_Bader_charge": [1.75, 1.76]}, "O": {"least_and_most_Bader_charge": [-1.76, -1.74]}}}, "step": {"wall's_area_in_the_cell_Å2": 41.1, "images'_energies_meV": [0, 192, 429, 484, 396, 484, 424, 192, 0], "share_of_the_step's_dipole_by_formal_charges": [0.0, 0.12, 0.24, 0.33, 0.5, 0.67, 0.76, 0.88, 1.0], "furthest_move": "Be, by 0.73 Å", "order": "The cell's 2 moving rows go one after another.", "field_that_would_tilt_every_image_below_the_start_to_first_order_MV_per_cm": 40.0}}, "in_r²SCAN": {"lattice_Å": {"a": 2.583, "c": 4.428}, "tensile_stress_GPa": {"a": -26.6, "c": 0.0}, "change_of_polarisation_as_the_wall_passes_by_Berry_phases_µC_per_cm2": 274.1}, "in_PBEsol": {"lattice_Å": {"a": 2.584, "c": 4.433}, "tensile_stress_GPa": {"a": -25.2, "c": 0.0}, "change_of_polarisation_as_the_wall_passes_by_Berry_phases_µC_per_cm2": 275.1}, "band_edges": {"about": "On the k-mesh, with the potentials lined up in the middles of the domains.", "r²SCAN+rVV10": {"gap_of_a_single_domain_eV": 9.019, "gap_of_the_cell_with_walls_eV": 9.067, "shifts_of_its_valence_and_conduction_edges_eV": [-0.04, 0.01]}, "HSE06": {"gap_of_a_single_domain_eV": 10.141, "gap_of_the_cell_with_walls_eV": 10.195, "shifts_of_its_valence_and_conduction_edges_eV": [-0.04, 0.02]}}, "structure_in_r²SCAN+rVV10": {"about": "The atoms within 5.5 Å of the plane where the domains were joined, in Å.", "cell": [[4.422, 0.0, 0.0], [0.0, 9.301, 0.0], [0.0, 5.361, 21.718]], "atoms": ["Be -0.449 5.291 -5.482", "O 2.331 5.291 -5.481", "Be 1.762 6.721 -5.067", "O 0.120 6.720 -5.068", "Be -0.448 2.786 -4.864", "O 2.331 2.786 -4.862", "Be 1.763 4.217 -4.450", "O 0.120 4.216 -4.451", "Be -0.447 0.281 -4.240", "O 2.331 0.282 -4.238", "Be 1.762 1.715 -3.832", "O 0.120 1.715 -3.833", "Be -0.447 7.077 -3.620", "O 2.330 7.078 -3.619", "Be 1.760 -0.793 -3.212", "O 0.119 -0.793 -3.211", "Be -0.447 4.573 -3.005", "O 2.331 4.573 -3.004", "Be 1.762 6.002 -2.591", "O 0.119 6.001 -2.590", "Be -0.450 2.068 -2.381", "O 2.338 2.073 -2.382", "Be 1.759 3.497 -1.967", "O 0.126 3.494 -1.971", "Be -0.453 -0.433 -1.754", "O 2.341 -0.433 -1.759", "Be 1.770 0.989 -1.391", "O 0.117 0.988 -1.384", "Be -0.454 6.367 -1.133", "O 2.341 6.365 -1.138", "Be 1.771 7.785 -0.765", "O 0.119 7.785 -0.761", "Be -0.445 3.889 -0.551", "O 2.331 3.882 -0.546", "Be 1.767 5.278 -0.142", "O 0.122 5.282 -0.137", "Be 0.284 1.365 0.141", "O 1.929 1.361 0.137", "Be 2.496 2.754 0.550", "O -0.280 2.761 0.545", "Be 0.280 8.159 0.765", "O 1.932 8.158 0.761", "Be 2.505 0.276 1.132", "O -0.290 0.277 1.137", "Be 0.281 5.654 1.391", "O 1.934 5.656 1.384", "Be 2.504 7.076 1.754", "O -0.290 7.076 1.759", "Be 0.292 3.146 1.966", "O 1.925 3.149 1.970", "Be 2.501 4.575 2.380", "O -0.287 4.571 2.382", "Be 0.289 0.641 2.590", "O 1.932 0.641 2.589", "Be 2.498 2.070 3.004", "O -0.280 2.070 3.003", "Be 0.291 7.436 3.212", "O 1.931 7.436 3.212", "Be 2.497 8.867 3.621", "O -0.279 8.866 3.619", "Be 0.289 4.928 3.831", "O 1.930 4.929 3.832", "Be 2.497 6.362 4.241", "O -0.280 6.360 4.239", "Be 0.288 2.426 4.448", "O 1.931 2.427 4.449", "Be 2.499 3.857 4.862", "O -0.281 3.857 4.861", "Be 0.288 9.223 5.068", "O 1.931 9.223 5.069", "Be 2.499 1.353 5.481", "O -0.280 1.353 5.480"]}, "run_times": ["r²SCAN+rVV10 relaxation of the unit cell in our DFT code, with starts or steps proposed by the learned potential PET-MAD, and its Berry phases, 2 runs (4 atoms): 26 to 36 s each on 8 vCPUs (AMD EPYC).", "r²SCAN+rVV10 relaxations and elastic bands of a clean wall in our DFT code, with starts or steps proposed by the learned potential PET-MAD (140 atoms): 553 s on 16 vCPUs (AMD EPYC).", "r²SCAN+rVV10 single points in our DFT code, with a search for lower electronic states (140 atoms): 43 s on 16 vCPUs (AMD EPYC).", "LDA relaxation of the unit cell in our DFT code, with starts or steps proposed by the learned potential PET-MAD, and its Berry phases, 2 runs (4 atoms): 32 to 36 s each on 8 vCPUs (AMD EPYC).", "LDA single points in our DFT code, with a search for lower electronic states (140 atoms): 46 s on 16 vCPUs (AMD EPYC).", "HSE06 relaxation of the unit cell in our DFT code, with starts or steps proposed by the learned potential PET-MAD, 2 runs (4 atoms): 17 to 30 s each on 8 vCPUs (AMD EPYC).", "HSE06 single points in our DFT code, with a search for lower electronic states (140 atoms): 30 s on one H200.", "r²SCAN relaxation of the unit cell in our DFT code, with starts or steps proposed by the learned potential PET-MAD, and its Berry phases, 2 runs (4 atoms): 28 to 38 s each on 8 vCPUs (AMD EPYC).", "r²SCAN relaxations and elastic bands of a clean wall in our DFT code, with starts or steps proposed by the learned potential PET-MAD (140 atoms): 838 s on 16 vCPUs (AMD EPYC).", "r²SCAN single points in our DFT code, with a search for lower electronic states (140 atoms): 53 s on 16 vCPUs (AMD EPYC).", "PBEsol relaxation of the unit cell in our DFT code, with starts or steps proposed by the learned potential PET-MAD, and its Berry phases, 2 runs (4 atoms): 27 to 30 s each on 8 vCPUs (AMD EPYC).", "PBEsol relaxations and elastic bands of a clean wall in our DFT code, with starts or steps proposed by the learned potential PET-MAD (140 atoms): 461 s on 16 vCPUs (AMD EPYC).", "PBEsol single points in our DFT code, with a search for lower electronic states (140 atoms): 25 s on 16 vCPUs (AMD EPYC)."]}